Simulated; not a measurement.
{"formula": "Ag2GeS3", "space_group": "Cmc2_1", "property": "the band gap in the modified Becke–Johnson potential, a semilocal stand-in for a hybrid", "method": {"name": "the mBJ potential, starting from the crystal as relaxed in r²SCAN", "program": "VASP 6.6.1", "run_in": "mBJ", "in_general": "Tran and Blaha's potential (2009) is made for gaps. It is self-consistent on the ground state's structure and magnetic order, without spin–orbit coupling. In our tests against measured gaps, it erred by 0.2 eV without bias for 29 common s–p semiconductors, where r²SCAN was 0.55 too low. mBJ averaged 0.7 too low for wide-gap insulators, 0.4 for empty d shells and 1.3 for copper(I). Open d shells can be far off. VASP gives the potential and its levels, and our own scripts find the band edges.", "caveats": ["The authors of mBJ fitted its two parameters to the measured band gaps of 23 solids, and this crystal may have been among them."]}, "structure": {"cell": {"a": 11.814, "b": 7.04, "c": 6.451}, "sites": [["Ag", "8b", 0.1549, 0.1475, 0], ["Ge", "4a", 0, 0.3407, 0.4713], ["S", "4a", 0, 0.3592, 0.8348], ["S", "8b", 0.1565, 0.1956, 0.3889]], "relaxed_in": "r²SCAN", "starting_structure": "a calculated one from the Materials Project"}, "values": {"band_gap_in_mBJ_in_eV": 1.51, "excess_of_the_least_direct_gap_over_the_band_gap_in_mBJ_in_eV": 0.17}, "notes_on_the_results": {"notes": ["Band gap in mBJ, by VASP, on the structure that r²SCAN gave: 1.51 eV, indirect, from a point near k = (1, 0.18, 0) to Γ. The least direct gap is 1.68 eV, at Γ. Here k is in the reciprocal axes of the conventional cell.", "The potential's strength c, which follows from the cell's mean of |∇ρ|/ρ, is 1.28. Becke and Johnson's own potential has c = 1.", "Band gap in r²SCAN itself, by our DFT code in the ground state: 0.94 eV, indirect, from a point near k = (1, 0.22, 0) to Γ."]}, "run_times": {"this_calculation": ["VASP, mBJ ground state and band-edge search (12 atoms, 72 k-points): 7.0 min on 16 vCPUs (AMD EPYC)."]}}